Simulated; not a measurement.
{"formula": "V2Pd8Ga", "space_group": "C2/m", "property": "plasma frequency and Fermi velocity", "method": {"name": "r²SCAN", "program": "The DFT code and BoltzTraP2 26.3.1", "known_error": "In our tests on 28 metals, its plasma frequencies missed the measured ones by 13% in the median and were mostly too high, most of all in the magnets Fe and FeSn, at 1.7 and 2.6 times the measured."}, "notes": ["BoltzTraP2 interpolated the bands from 7658 irreducible k-points. The sums over the Fermi surface are at 300 K, without spin–orbit coupling. The plasma frequency is Drude's, unscreened. All electrons are taken to have one mean free path λ, which isn't calculated. Correlations that make electrons heavier are left out.", "These are the figures of the magnetic order that is given, and can change much with that order.", "The remaining notes are on the crystal's structure and ground state.", "A non-collinear magnetic order, of which none was calculated, may be lower.", "r²SCAN can give a metal moments that are too large, or that the real one lacks, and can choose the wrong order."], "structure": {"cell": {"a": 13.93, "b": 3.928, "c": 6.064, "beta": 103.69}, "sites": [["V", "4i", 0.2764, 0, 0.354], ["Pd", "4i", 0.0965, 0, 0.4608], ["Pd", "4i", 0.1786, 0, 0.9191], ["Pd", "4i", 0.3527, 0, 0.7966], ["Pd", "4i", 0.4571, 0, 0.2599], ["Ga", "2a", 0, 0, 0]], "relaxed_in": "r²SCAN", "starting_structure": "a calculated one from the Alexandria database"}, "values": {"plasma_frequency_eV": 2.24, "rms_fermi_velocity_1e5_m_per_s": 1.95, "resistivity_times_mean_free_path_1e-16_ohm_m2": 21.1, "lowest_plasma_frequency_eV": 2.06, "highest_plasma_frequency_eV": 2.36, "resistivity_times_mean_free_path_along_best_axis_1e-16_ohm_m2": 18.7, "resistivity_times_mean_free_path_along_worst_axis_1e-16_ohm_m2": 24.9}, "ground_state": {"method": "r²SCAN", "program": "dft", "energy_above_hull_meV_per_atom": 50, "magnetic_order": "antiferromagnetic"}, "notes_on_the_results": {"notes": ["The plasma frequency is 2.36 eV along b, 2.30 at 12° from c and 2.06 at 12° from the normal to the bc plane, with a root mean square of 2.24. On their own k-mesh, these sums have 0.74 states per eV and atom at the Fermi level.", "The resistivity times λ is 18.7 × 10⁻¹⁶ Ω m² along b, 20.7 at 9° from c and 24.9 at 9° from the normal to the bc plane, with a harmonic mean of 21.1."]}, "run_times": {"this_property": ["r²SCAN single point with band energies, 56 runs (22 atoms, 320 k-points, spin-polarised): from 76 s (bands at 160 k-points) to 9.1 min (bands at 247 k-points) on 16 vCPUs, summing to 4.5 h.", "BoltzTraP2, band interpolation and Boltzmann transport, 4 runs (22 atoms, 24 bands): from 4 s (128 irreducible k-points) to 65 s (2,722 irreducible k-points) on 4 vCPUs (AMD EPYC), summing to 86 s.", "BoltzTraP2, band interpolation and Boltzmann transport (22 atoms, 24 bands, 7,658 irreducible k-points): 2.5 min on 32 vCPUs (AMD EPYC).", "Together these used 73 vCPU-hours."]}}